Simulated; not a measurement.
{"formula": "Cs4BiSbCl12", "space_group": "I4_1/amd", "property": "relaxed structure and formation energy", "method": {"name": "r²SCAN+rVV10", "program": "dft"}, "notes": ["A learned potential took the relaxation's first steps, and DFT finished it. No distortion of lower symmetry was looked for, except any that an order of spins or orbitals brings, so the crystal may be unstable against one.", "The values with spin–orbit coupling rest on a further run, with no atom moved. All the others leave it out. In our tests on four compounds of Pb, formation energies lay 0.12 eV per atom below measured enthalpies on average without the coupling, and 0.03 below with it.", "The hull is built from a list of measured and predicted phases of these elements, in the same method. Most of those were relaxed by a learned potential and then loosely by DFT, which in a few left the potential's cell as it was.", "Without spin–orbit coupling, which lowers free atoms of Tl, Pb, Bi and Po, the cohesive energy is too high.", "A label such as Cl1 counts that element's sites, in the structure's order.", "The formation energy is relative to bcc Cs, rhombohedral Bi, rhombohedral Sb and Cl₂ molecules."], "caution": "Some of these results are doubtful; see the notes after them.", "values": {"formation_energy_eV_per_atom": -1.735, "energy_above_hull_meV_per_atom": 0, "cohesive_energy_eV_per_atom": 3.08, "band_gap_eV": 0.75, "density_g_per_cm3": 3.83, "volume_Å3_per_atom": 31.04, "magnetic_order": "none", "formation_energy_with_spin_orbit_eV_per_atom": -1.709, "band_gap_with_spin_orbit_eV": 0.72, "dimensions_of_bonding": 3, "is_polar": false, "nearest_neighbours_Å": {"Sb–Cl": 2.4, "Bi–Cl": 2.7, "Cs–Cl": 3.51}, "neighbours": {"Cs": "12 Cl at 3.51 to 3.81 Å [CsCl₁₂ cuboctahedron]", "Bi": "6 Cl (2 at 2.70 and 4 at 2.71 Å) [BiCl₆ octahedron]", "Sb": "6 Cl at 2.40 Å [SbCl₆ octahedron]", "Cl1 and Cl3": "1 Bi at 2.70 to 2.71 Å and 4 Cs at 3.51 to 3.62 Å", "Cl2 and Cl4": "1 Sb at 2.40 Å and 4 Cs at 3.71 to 3.81 Å"}, "lowest_mixture_of_other_formulas": [{"formula": "Cs3BiCl6", "space_group": "P4_2/m", "share_of_atoms": 0.556, "formation_energy_eV_per_atom": -1.982, "structure_is_from": "our own calculations"}, {"formula": "CsSbCl6", "space_group": "C2/c", "share_of_atoms": 0.444, "formation_energy_eV_per_atom": -1.395, "structure_is_from": "the Materials Project"}], "energy_above_that_mixture_meV_per_atom": -14}, "structure": {"origin_choice": 2, "cell": {"a": 10.331, "c": 20.942}, "sites": [["Cs", "16f", 0.2304, 0, 0], ["Bi", "4a", 0, 0.75, 0.125], ["Sb", "4b", 0, 0.25, 0.375], ["Cl", "8e", 0, 0.25, 0.004], ["Cl", "8e", 0, 0.25, 0.2603], ["Cl", "16h", 0, 0.0119, 0.1302], ["Cl", "16h", 0, 0.0178, 0.3759]], "relaxed_in": "r²SCAN+rVV10", "before_relaxation": {"source": "a calculated one from the Materials Project", "space_group": "I4_1/amd", "origin_choice": 2, "cell": {"a": 10.844, "c": 21.78}, "sites": [["Cs", "16f", 0.2196, 0, 0], ["Bi", "4a", 0, 0.75, 0.125], ["Sb", "4b", 0, 0.25, 0.375], ["Cl", "8e", 0, 0.25, 0.0004], ["Cl", "8e", 0, 0.25, 0.2639], ["Cl", "16h", 0, 0.0019, 0.1295], ["Cl", "16h", 0, 0.0266, 0.3755]]}}, "notes_on_the_results": {"notes": ["Another structure of this formula, one from the Materials Project in space group P4/mmm, lies 1 meV per atom above the crystal, which counts as a tie, and has nearly the same volume.", "The relaxed crystal is itself among the listed phases, one from the Materials Project, and the Materials Project or the COD lists a sample in its space group.", "No moments survive from a start with parallel spins.", "Whether the band gap is direct is left open, since the calculated cell is nearly 8 copies of a smaller one, whose bands it folds together.", "Spin–orbit coupling changes the gap by at most a third, and on average narrows the direct gaps by under a third of the least one, so the bands are taken not to be inverted by it. Its band edges weren't searched for again with spin–orbit coupling, so its gap with that may be too wide.", "Spin–orbit coupling narrows the gap in r²SCAN+rVV10 little, if at all. In our tests on such compounds of Pb, Bi or Po, that gap was typically 20 to 30% narrower than HSE06's, which may itself be too wide."], "on_the_method": {"known_error": "On compounds with a large volume per atom in our tests, it missed measured formation enthalpies by 0.06 eV per atom and volumes by 1.7% on average. Its competing phases and elements may have used any of our builds. Put on one zero, their energies agreed within 0.13 meV per atom in nine of ten, but about one magnetic run in fifty ended in another state."}}, "run_times": {"relaxation_and_ground_state": ["The learned potential PET-MAD, first guess at the structure, which DFT may not use (36 atoms): 15 s on 4 vCPUs (AMD EPYC).", "r²SCAN+rVV10 single point, 2 runs (36 atoms): 12 s (16 k-points, spin-polarised) and 12 s (36 k-points) on 16 vCPUs (AMD EPYC).", "r²SCAN+rVV10 single point (36 atoms, 16 k-points): 25 s on 4 vCPUs (AMD EPYC).", "r²SCAN+rVV10 relaxation (36 atoms, 16 k-points, 6 steps): 12 s on 16 vCPUs (AMD EPYC).", "r²SCAN+rVV10 single point with band energies, 2 runs (36 atoms, 3×3×3 k-mesh): 18 s (bands at 22 k-points) and 33 s (bands at 41 k-points) on 16 vCPUs (AMD EPYC).", "r²SCAN+rVV10+SOC single point with band energies (36 atoms, 16 k-points, bands at 10 k-points): 51 s on 16 vCPUs (AMD EPYC).", "Together these used 39 vCPU-minutes."]}}